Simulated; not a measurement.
{"material": "amorphous La₄₆Si₃₉Ta₁₅ oxynitride with 39% N", "family": "silicate, aluminate and oxynitride glasses", "design": {"Al": 0, "Mg": 0, "Sr": 0, "La": 46, "Y": 0, "Sc": 0, "Ta": 15, "Ti": 0, "nitrogen": 39}, "nominal_atomic_percent": {"La": 18.08, "Si": 15.33, "Ta": 5.9, "O": 37.02, "N": 23.67}, "method": "A learned potential (a NEP fitted to r²SCAN) cooled 16 melts of about 400 atoms from 3692 K at 7 K/ps in LAMMPS. Anions were kept from pairing in the melts, and any percentage of N in the name is of the anions. The densities and neighbours are the potential's, at 300 K, over the 16 that stayed amorphous. The mean coordination counts the anions around a cation, which lie within 3.2 Å of La, 2.1 Å of Si and 2.6 Å of Ta, or 0.1 Å more for nitrogen. The neighbours are counted in the same way. The rest are means over small cells, which the potential quenched faster. r²SCAN in the DFT code relaxed the atoms without spin, in a cell whose volume the potential had set, and HSE06 was run on the result. A gap lies between a cell's highest filled and lowest empty levels at Γ, so tail and defect states count. The formation energy is from the elements' crystals and O₂ and N₂ molecules, with no correction. The quench is many orders of magnitude faster than any real melt's, and the glass has no hydrogen or pores, so a deposited film may be denser or lighter. This composition may crystallise, unmix or lose nitrogen when it is really melted.", "check_against_measurements": {"summary": "This method's density was compared with 56 measurements on bulk silicate, aluminate and oxynitride glasses, of which 23 were new after the potential's last refit. It was 4% low on average and 11% low at worst, in the only glass with Ta, and a change between two glasses was off by 3.7% (root mean square). Only one glass had Ti, and every one with nitrogen also had Mg, Sr, Sc, Y or La. The number density is the same quantity over the known mean mass, so it has the same errors. No deposited film was compared, and nor was any gap, formation energy or coordination number.", "properties": {"density": {"bar": "met", "least_change_taken_as_resolved": "8%"}, "number density": {"bar": "met", "least_change_taken_as_resolved": "8%"}}}, "density_g_per_cm3": {"mean": 5.567, "standard_error": 0.017}, "atoms_per_nm3": {"mean": 67.954, "standard_error": 0.169}, "mean_coordination": {"mean": 5.658, "standard_error": 0.02}, "formation_energy_ev_per_atom": {"mean": -2.518, "standard_error": 0.01}, "r2scan_gap_ev": {"mean": 2.974, "standard_error": 0.044}, "hse06_gap_ev": {"mean": 3.827, "standard_error": 0.048}, "each_glass_density_g_per_cm3": [5.621, 5.443, 5.623, 5.616, 5.536, 5.582, 5.5, 5.539, 5.603, 5.505, 5.675, 5.53, 5.535, 5.593, 5.499, 5.681], "neighbours": {"La": {"O": {"number": 4.832, "distance_angstrom": 2.567}, "N": {"number": 2.401, "distance_angstrom": 2.721}}, "Si": {"O": {"number": 1.896, "distance_angstrom": 1.659}, "N": {"number": 2.105, "distance_angstrom": 1.722}}, "Ta": {"O": {"number": 2.209, "distance_angstrom": 2.048}, "N": {"number": 2.923, "distance_angstrom": 2.01}}}, "small_cells": {"asked": 6, "relaxed": 6, "with_hse06": 6, "whose_relaxation_ended_early": 0, "with_crystalline_order": 0}, "run_times": ["a learned potential's quench at 7 K/ps in LAMMPS, 4 melts to a run, 4 runs (399 to 402 atoms): 2,717 to 3,139 s each on 4 vCPUs (AMD EPYC, Intel Xeon).", "a learned potential's quench of 6 small cells in LAMMPS (79 atoms): 207 s on 4 vCPUs (AMD EPYC).", "r²SCAN relaxation, 6 runs (79 to 81 atoms): 49 to 252 s each on 16 vCPUs (AMD EPYC, Intel Xeon).", "r²SCAN single point, 6 runs (79 to 81 atoms): 7 to 21 s each on 16 vCPUs (AMD EPYC, Intel Xeon).", "HSE06 single point, 6 runs (79 to 81 atoms): 16 to 39 s each on 16 vCPUs (AMD EPYC, Intel Xeon)."]}